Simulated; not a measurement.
{"formula": "C4H6AgN3O5", "space_group": "Pnma", "property": "electric field gradients and quadrupole couplings", "method": {"name": "r²SCAN+rVV10", "program": "dft", "known_error": "In our tests on 74 crystals, 83 quadrupole couplings of various elements lay typically 10% from the measured ones, and within 25% four times in five, though small ones can be far off."}, "notes": ["The gradients are for atoms at rest. Vzz is the tensor's principal value of largest size. A coupling is the size of eQVzz/h, for the isotope's tabulated quadrupole moment Q (Stone, IAEA, INDC(NDS)-0833, 2021). A site's number counts its element's sites in the structure's order.", "Our tests had no ²H, and no ¹⁴N in a molecule. Where water or a CH₃, NH₃ or NH₄ group turns, a measured coupling is an average, and can be far smaller.", "The remaining notes are on the crystal's structure and ground state.", "r²SCAN+rVV10 puts Cu's and Ag's filled d levels too high, so such a compound's gap is typically 0.6 to 1.1 eV too narrow, and can close."], "caution": "Some of these results are doubtful; see the notes after them.", "structure": {"cell": {"a": 9.543, "b": 14.534, "c": 5.227}, "sites": [["Ag", "4c", 0.0769, 0.25, 0.0021], ["C", "8d", 0.046, 0.051, 0.2802], ["C", "8d", 0.1171, 0.5369, 0.355], ["O", "4c", 0.121, 0.25, 0.5352], ["O", "4c", 0.3062, 0.25, 0.2933], ["O", "4c", 0.3279, 0.25, 0.7083], ["O", "8d", 0.0917, 0.0924, 0.0891], ["N", "4c", 0.2513, 0.25, 0.5141], ["N", "8d", 0.0629, 0.5801, 0.5842], ["H", "8d", 0.107, 0.641, 0.6378], ["H", "8d", 0.1059, 0.5841, 0.1932], ["H", "8d", 0.229, 0.5231, 0.3792]], "relaxed_in": "r²SCAN+rVV10", "starting_structure": "a measured one from the Crystallography Open Database"}, "values": {"sites": {"Ag": {"Vzz_1e21_V_per_m2": -5.28, "asymmetry": 0.84}, "C1": {"Vzz_1e21_V_per_m2": 3.47, "asymmetry": 0.42}, "C2": {"Vzz_1e21_V_per_m2": 3.14, "asymmetry": 0.37}, "O1": {"Vzz_1e21_V_per_m2": 21.0, "asymmetry": 0.81, "isotope": "17O", "quadrupole_coupling_size_MHz": 13.0, "highest_NQR_line_MHz": 3.54}, "O2": {"Vzz_1e21_V_per_m2": 22.1, "asymmetry": 0.72, "isotope": "17O", "quadrupole_coupling_size_MHz": 13.7, "highest_NQR_line_MHz": 3.79}, "O3": {"Vzz_1e21_V_per_m2": 21.2, "asymmetry": 0.83, "isotope": "17O", "quadrupole_coupling_size_MHz": 13.1, "highest_NQR_line_MHz": 3.57}, "O4": {"Vzz_1e21_V_per_m2": -12.5, "asymmetry": 0.72, "isotope": "17O", "quadrupole_coupling_size_MHz": 7.75, "highest_NQR_line_MHz": 2.15}, "N1": {"Vzz_1e21_V_per_m2": -0.39, "asymmetry": 0.97, "isotope": "14N", "quadrupole_coupling_size_MHz": 0.192, "highest_NQR_line_MHz": 0.191}, "N2": {"Vzz_1e21_V_per_m2": -7.34, "asymmetry": 0.3, "Vzz_axis": "at 87° to the line to its nearest atom, an H", "isotope": "14N", "quadrupole_coupling_size_MHz": 3.63, "highest_NQR_line_MHz": 2.99}, "H1": {"Vzz_1e21_V_per_m2": 3.2, "asymmetry": 0.18, "isotope": "2H", "quadrupole_coupling_size_MHz": 0.221, "highest_NQR_line_MHz": 0.175}, "H2": {"Vzz_1e21_V_per_m2": 2.64, "asymmetry": 0.08, "isotope": "2H", "quadrupole_coupling_size_MHz": 0.182, "highest_NQR_line_MHz": 0.141}, "H3": {"Vzz_1e21_V_per_m2": 2.59, "asymmetry": 0.06, "isotope": "2H", "quadrupole_coupling_size_MHz": 0.179, "highest_NQR_line_MHz": 0.137}}}, "ground_state": {"method": "r²SCAN+rVV10", "program": "dft", "energy_above_hull_meV_per_atom": 371, "magnetic_order": "none"}, "notes_on_the_results": {"notes": ["By Löwdin's projections, N1's p orbital along the axis of Vzz holds 1.16 electrons, and the two across it 0.98 each on average; N2's p orbital along the axis of Vzz holds 1.59 electrons, and the two across it 1.24 each on average. These counts move charge from anions to cations, so they compare only between sites with like neighbours, and to about 0.03 electron. In our tests such counts followed large changes of a gradient, but not always those of about 10%.", "Where the asymmetry is near 1, Vzz's sign and axis say little."]}, "run_times": {"this_property": ["r²SCAN+rVV10 single point with electric field gradients (76 atoms, 60 k-points): 30 s on 16 vCPUs (AMD EPYC).", "r²SCAN+rVV10 single point (76 atoms, 60 k-points): 33 s on 16 vCPUs (AMD EPYC).", "Together these used 17 vCPU-minutes."]}}